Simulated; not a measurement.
{"formula": "TiCuAu2", "space_group": "Pmmm", "property": "magnetic ground state among collinear orders", "method": {"name": "r²SCAN", "program": "dft", "known_error": "On metals with no moment on V to Ni or in an f shell in our tests, it told rightly whether a magnet has a net moment or is an antiferromagnet in 4 of 7, gave moments to 7 of 18 that have no magnetic order, and made weak magnets' moments several times too large. Its competing phases and elements may have used any of our builds. Put on one zero, their energies agreed within 0.13 meV per atom in nine of ten, but about one magnetic run in fifty ended in another state."}, "notes": ["The moments are spins alone, and a site's is that within a sphere whose radius is about 0.4 of its atom's shortest bond.", "The values with spin–orbit coupling rest on a further run, with no atom moved and the spins started along c. All the others leave it out.", "r²SCAN can give a metal moments that are too large, or that the real one lacks, and can choose the wrong order."], "caution": "Some of these results are doubtful; see the notes after them.", "structure": {"cell": {"a": 3.049, "b": 6.108, "c": 6.742}, "sites": [["Ti", "2m", 0, 0.2309, 0], ["Cu", "2n", 0, 0.2685, 0.5], ["Au", "2s", 0.5, 0, 0.279], ["Au", "2t", 0.5, 0.5, 0.2498]], "relaxed_in": "r²SCAN", "starting_structure": "a calculated one from the Alexandria database"}, "values": {"magnetic_order": "antiferromagnetic", "kind_of_order_is_decided_in_this_method": false, "net_moment_μB_per_formula_unit": 0.0, "site_moments_μB": {"Ti": [0.74, -0.74]}, "with_spin_orbit": {"sizes_of_spin_moments_μB": {"Ti": 0.73}}, "without_it_on_the_same_k_points": {"sizes_of_spin_moments_μB": {"Ti": 0.74}}, "list_of_orders": [{"order": "spins opposed in none of the Ti–Ti pairs at 3.04 Å and 1/5 at 6.80 Å", "energy_meV_per_magnetic_atom": -4.6}, {"order": "spins opposed in none of the Ti–Ti pairs at 3.04 Å and 1/10 at 6.80 Å", "energy_meV_per_magnetic_atom": -3.9}, {"order": "parallel spins", "energy_meV_per_magnetic_atom": 0}, {"order": "the ground state's order (spins opposed in 1/4 of the Ti–Ti pairs at 3.04 Å and 4/5 at 6.80 Å)", "energy_meV_per_magnetic_atom": 13.7}, {"order": "spins opposed in all of the Ti–Ti pairs at 3.04 Å and all at 6.80 Å (0.3 μB on Ti)", "energy_meV_per_magnetic_atom": 116}]}, "ground_state": {"method": "r²SCAN", "program": "dft", "energy_above_hull_meV_per_atom": 81}, "notes_on_the_results": {"notes": ["By their coarse meshes of k-points, the list's energies can be several meV off.", "The crystal's relaxation began in space group P4/mmm with 4 atoms in the primitive cell, and didn't keep that symmetry.", "The magnetic order is undecided, since the lowest states are too close to rank with confidence. One of them has a net moment of 0.9 μB per formula unit, and the values are for another. Spins are parallel out to 3.05 Å, and opposed in all of the Ti–Ti pairs at 3.29 Å and in none at 4.15 Å. The spins form (011) layers 2.1 to 2.4 Å apart, two up and two down. In the usual tetragonal axes of the undistorted crystal, they are (102) layers.", "This is the lowest state found from 11 collinear starts. The list's distances and energies, per Ti, are from rougher runs with fewer k-points, on the structure to which parallel spins first relaxed. With the full k-points, this state lies 3.5 meV per Ti below parallel spins. The order that is lowest in the list ends 0.5 meV per Ti above this one. It seems to lack the change of structure that this one has. So that difference may be no coupling of the spins, and the pattern of the opposed spins is in doubt. The list leaves out further states, from +38 up.", "This order ends lower than in the list, after a relaxation that shifts atoms by up to 0.12 Å.", "Parallel spins gain 2.2 meV per Ti when they are put on this order's own structure, with no atom moved. The comparison of the orders is with that state, on a finer k-mesh than the other final runs', on whose own mesh it lies 4.3 meV per Ti above this one."]}}